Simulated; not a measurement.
{"formula": "Mg3Rh2Cd3", "space_group": "P-62m", "property": "orbital make-up of the electronic states", "method": {"name": "r²SCAN, with Löwdin's projections of the states", "program": "our DFT code", "known_error": "In our tests on 61 crystals, our DFT code and VASP agreed within 0.05 eV on a centre and 1 point on a share nine times in ten, but another choice of orbitals often changes a share by 10 to 60% of itself, and typically moves a centre by 0.1 eV, or by 0.3 for an early metal's d and 0.7 for a metal's p."}, "notes": ["Our DFT code projects the states on free atoms' orbitals, made orthogonal by Löwdin's method, and our own script averages over energy, so counts and shares are approximate.", "A shell's centre is the mean energy of the middle 80% of its filled states, over all its element's atoms, and its marks are the means around their 10% and 90% points. Its count includes its share of the bonds, so a formally empty shell has one too.", "In our tests against measurement (in arXiv:1505.05245 and arXiv:2007.11150), r²SCAN put the d states of Zn and Cd 1.6 to 3.2 eV too high.", "Energies are from the Fermi level, and states are counted down to −12 eV, or −17 for Cd 4d. A shell may have gaps between its marks, so its centre is a mean and needn't be a level. Weight in a distant band can pull a mark far out, and the centre too.", "Densities of states are of both spins, and are converged to about 5%, except beside narrow peaks and in dips. Those at the Fermi level are averaged over about 0.1 eV, so beside a steep edge they take in its tail."], "caution": "Some of these results are doubtful; see the notes after them.", "structure": {"cell": {"a": 7.265, "c": 3.174}, "sites": [["Mg", "3f", 0.4204, 0, 0], ["Rh", "2d", "1/3", "2/3", 0.5], ["Cd", "3g", 0.7637, 0, 0.5]], "relaxed_in": "r²SCAN", "starting_structure": "a calculated one from the Alexandria database"}, "values": {"filled_shells": {"Rh 4d": {"electrons_per_atom": 9.0, "centre_eV": -1.95, "lower_mark_eV": -3.2, "upper_mark_eV": -1.0}, "Cd 4d": {"electrons_per_atom": 10.0, "centre_eV": -9.22, "lower_mark_eV": -9.6, "upper_mark_eV": -8.8}}, "states_at_the_fermi_level_per_eV_per_atom": 0.39, "mean_states_per_eV_per_atom_in_ranges_from_the_fermi_level": {"−1.5 to 0 eV": 0.67, "−0.3 to 0 eV": 0.4, "0 to 0.3 eV": 0.36, "0 to 1.5 eV": 0.32}, "shares_at_the_fermi_level_percent": {"Rh 4d": 31, "Cd 4d": 1, "the rest": 69}, "states_at_the_fermi_level_per_eV_per_atom_of_its_element": {"Rh 4d": 0.47, "Cd 4d": 0.006}}, "ground_state": {"method": "r²SCAN", "program": "our DFT code", "energy_above_hull_meV_per_atom": 22, "magnetic_order": "none"}, "notes_on_the_results": {"notes": ["Within 1.5 eV of the Fermi level the density of states, per eV and atom and averaged over about 0.1 eV, is highest (1.50) at the lower end of that range. Within 1.5 eV of the Fermi level it is lowest (0.26) at +1.15 eV.", "The rest of the states lies in shells that aren't named, such as most elements' outer s, or in no orbital, as between the atoms. At the Fermi level it is so large that the named shells are a poor description. Most metals' empty p shells aren't projected on, so their neighbours' counts and shares take in part of that weight."]}, "run_times": {"this_property": ["Our DFT code, r²SCAN single point with density of states (8 atoms, 396 k-points, 2,541-point k-mesh for the density of states): 2.0 min on 4 vCPUs (Intel Xeon)."]}}